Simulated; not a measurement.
{"formula": "BaCaMnSe3", "space_group": "Cmcm", "property": "refractive index and optical absorption", "method": {"name": "r²SCAN+rVV10 by independent particles, moved to HSE06's gap, without excitons, local fields, phonons or spin–orbit coupling", "program": "dft", "known_error": "We have no test on magnets, and in our tests on 54 other crystals with direct gaps over 1.2 eV, it missed the refractive index measured below the gap by 3% on average."}, "notes": ["In a magnet one shift for all transitions is crude, and those within an ion's own shell, which colour many such crystals, are missing.", "The onsets share the error of HSE06's gap. In our tests on eight chalcogenides of divalent manganese, HSE06 missed the measured gap by 0.3 eV on average, and was about 1 eV too narrow in the one oxide.", "The remaining notes are on the crystal's structure and ground state.", "Without a U, the gap in r²SCAN+rVV10 of a compound with moments on an open d shell can be several times too narrow.", "r²SCAN+rVV10 can choose the wrong magnetic order, or give one to a crystal that really has none."], "caution": "Some of these results are doubtful; see the notes after them.", "structure": {"cell": {"a": 4.281, "b": 14.117, "c": 10.916}, "sites": [["Ba", "4c", 0, 0.2519, 0.25], ["Ca", "4a", 0, 0, 0], ["Mn", "4c", 0, 0.5313, 0.25], ["Se", "4c", 0, 0.9307, 0.25], ["Se", "8f", 0, 0.3635, 0.5675]], "relaxed_in": "r²SCAN+rVV10", "starting_structure": "a calculated one from the Open Quantum Materials Database"}, "values": {"refractive_index_at_long_wavelengths": 2.32, "electronic_permittivity": 5.37, "refractive_index_at_589_nm": 2.45, "refractive_index_at_589_nm_by_polarisation": {"along a": 2.47, "along b": 2.41, "along c": 2.47}, "birefringence_at_long_wavelengths": 0.041, "birefringence_at_589_nm": 0.058, "abbe_number": null, "onset_of_direct_absorption_at_1_per_μm_eV": 3.24, "onset_above_band_gap_eV": 0.65, "onset_of_direct_absorption_at_10_per_μm_eV": 3.48, "direct_absorption_at_589_nm_per_μm": 0, "efficiency_of_an_ideal_solar_cell_0.5_μm_thick_by_direct_absorption_percent": 3.1}, "ground_state": {"method": "r²SCAN+rVV10", "program": "dft", "energy_above_hull_meV_per_atom": 24, "magnetic_order": "antiferromagnetic"}, "notes_on_the_results": {"notes": ["Every transition is moved up by 0.80 eV, which makes the least direct gap 2.73 eV, as in HSE06. The band gap in HSE06 is 2.59 eV, and without phonons nothing is absorbed between the two.", "The transition across r²SCAN+rVV10's least direct gap is forbidden or nearly so: its Kane energy 2|p|²/m is under 0.01 eV. The first transition at that point whose mean Kane energy is 1 eV or more lies 1.22 eV higher.", "Direct absorption that is under 1 per μm, but can still matter in a thick piece, begins at the least direct gap of 2.73 eV.", "Some polarisation reaches 1 per μm at 2.97 eV, and at 3.28 eV all of them do, a spread of 0.31 eV. By axis, it is first reached at 3.27 eV along a, 3.27 eV along b and 2.97 eV along c.", "Up to 10 eV, the mean ε₂, smoothed, has a peak of 7.5 at 6.7 eV.", "The mean index rises by 0.1209 from 656 to 486 nm, for an Abbe number of 12.0, which doesn't count, since the crystal absorbs at or near those wavelengths.", "Sunlight (AM1.5G) offers 5.1 mA/cm² above the band gap of 2.59 eV, of which a film 500 nm thick on a mirror, with no reflection at its front, absorbs 1.5 by direct transitions. With only the radiative loss of a perfect absorber with that gap, a film's efficiency would be 3.1%.", "The order of its spins splits polarisations that the given structure makes alike, so the spread of the onsets is unsure, and the birefringence may owe something to that order."]}, "run_times": {"this_property": ["HSE06 single point with band energies (24 atoms, 12 k-points, bands at 9 k-points, spin-polarised): 1.9 min on 32 vCPUs (AMD EPYC).", "r²SCAN+rVV10 single point with independent-particle optics, 2 runs (24 atoms, 60 k-points, spin-polarised): 64 s (1 k-point for the optics, 104 empty bands) and 70 min (178 empty bands) on 16 vCPUs (AMD EPYC).", "Together these used 20 vCPU-hours."]}}